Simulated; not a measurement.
{"material": "amorphous Sb₂₁Ag₁₅Te₅₆Se₈", "nominal_atomic_percent": {"Ag": 15.0, "Sb": 21.0, "Se": 8.0, "Te": 56.0}, "how_its_cells_were_made": "The learned potential PET-MAD-S 1.6 cooled 6 melts of about 100 atoms (starting temperature 1000 to 1100 K) at 7.9 to 9 K/ps, under 1 GPa and with its pressure corrected to DFT's, to 45% of their starting temperature, and then to 300 K in a few ps. VASP, in r²SCAN+rVV10 without spin, then relaxed each glass's atoms and volume at 0 K. The melts were cooled under a load, which was chosen to bring six trial glasses near their measured densities. So fast a quench leaves more disorder than a real glass has, and the composition may really crystallise or unmix.", "cell": "Number 3 of 6. One cell's values scatter about the glass's.", "atoms_in_the_cell": {"Ag": 15, "Sb": 21, "Se": 8, "Te": 56}, "structure": {"method": "A learned potential's quench, last relaxed in r²SCAN+rVV10 by our DFT code.", "cubic_cell_side_angstrom": 14.661, "positions_angstrom": {"Ag": [[9.24, 11.89, 5.85], [5.26, 9.21, 8.57], [10.77, 8.47, 11.65], [13.43, 7.38, 5.03], [8.93, 8.34, 13.82], [11.07, 0.7, 9.84], [11.35, 7.78, 8.98], [12.0, 14.12, 7.34], [1.44, 0.55, 3.33], [7.95, 5.75, 7.35], [0.39, 2.55, 8.0], [13.82, 7.91, 2.09], [0.47, 5.1, 4.2], [13.15, 11.35, 7.31], [13.22, 5.46, 0.36]], "Sb": [[13.19, 10.94, 12.92], [0.55, 9.36, 9.89], [2.32, 10.98, 14.49], [8.86, 2.79, 12.33], [3.45, 2.48, 2.46], [14.19, 0.96, 13.45], [3.4, 5.17, 10.04], [6.33, 6.18, 1.59], [9.08, 1.83, 6.21], [6.7, 0.36, 9.46], [0.75, 7.22, 11.82], [9.86, 7.58, 2.95], [1.41, 9.31, 6.08], [6.62, 13.0, 6.09], [12.96, 3.95, 11.26], [5.77, 13.89, 13.51], [2.57, 1.27, 10.34], [2.57, 4.7, 14.22], [4.29, 5.42, 5.64], [6.42, 6.79, 12.24], [12.36, 2.22, 4.44]], "Se": [[1.9, 14.53, 12.91], [5.05, 1.23, 11.31], [4.79, 12.27, 11.76], [1.82, 3.53, 11.62], [7.69, 8.45, 1.58], [4.73, 7.26, 14.28], [5.43, 4.48, 11.53], [11.58, 2.2, 6.99]], "Te": [[0.94, 11.61, 11.56], [5.99, 11.95, 8.67], [6.56, 11.95, 0.81], [10.56, 11.08, 1.96], [12.64, 5.54, 3.04], [4.1, 10.07, 6.24], [9.23, 13.93, 7.7], [11.24, 2.79, 13.89], [9.75, 4.94, 5.53], [3.74, 8.63, 10.97], [2.78, 5.2, 2.54], [0.38, 2.38, 5.17], [6.46, 0.13, 2.54], [8.77, 10.43, 12.01], [0.75, 12.12, 5.06], [1.69, 6.3, 6.4], [7.97, 9.28, 9.39], [8.89, 4.89, 2.83], [5.29, 7.53, 4.05], [12.65, 6.51, 12.53], [9.43, 12.33, 14.35], [14.3, 11.63, 1.06], [10.22, 9.52, 6.81], [10.63, 0.88, 1.44], [13.88, 0.75, 9.91], [7.86, 8.2, 5.52], [3.18, 13.18, 4.2], [8.01, 1.8, 0.94], [10.43, 3.62, 10.01], [1.62, 8.57, 3.3], [12.49, 10.13, 9.81], [7.12, 10.76, 4.37], [0.94, 8.35, 14.42], [14.15, 14.4, 1.39], [0.29, 3.18, 0.52], [11.47, 8.73, 0.72], [12.41, 13.94, 4.53], [11.85, 13.35, 12.8], [0.13, 13.61, 7.78], [8.76, 14.58, 11.37], [3.59, 10.36, 2.36], [7.37, 2.94, 8.18], [8.49, 5.55, 13.78], [3.84, 0.23, 6.47], [8.97, 6.65, 9.87], [9.74, 13.88, 3.74], [14.41, 5.12, 9.03], [12.43, 5.97, 7.29], [12.36, 9.97, 5.0], [5.6, 2.34, 4.3], [4.96, 10.02, 13.15], [4.74, 2.94, 14.63], [3.32, 3.0, 8.15], [3.04, 13.15, 8.49], [3.29, 13.92, 0.35], [5.4, 6.44, 8.02]]}}, "density": {"method": "The volume that VASP's r²SCAN+rVV10 gave after the learned potential's quench.", "known_error": "It was about 4% under the measured density in 32 chalcogenide glasses and films.", "g_per_cm3": 6.3}, "thermal_conductivity": {"method": "Calculated by the harmonic theory of Allen and Feldman, in r²SCAN+rVV10 without spin, by our plane-wave PAW DFT code. That relaxed the cell's atoms again at its volume, to 0.003 eV/Å, and found its force constants by perturbation theory, at 420 eV and Γ. They were interpolated to 4×4×4 wavevectors. The long-ranged forces of the Born charges are left out in this cell, where the filled and empty levels at that k-point, which may be a defect's, lie within 0.5 eV, and the levels there are smeared by 0.05 eV. A mode's diffusivity sums its couplings to the others by the heat flux, and we gave that sum's delta function a Gaussian's standard deviation of 0.28 meV, which is four spacings of the lower half of the modes. The modes have Bose–Einstein statistics, and the structure is frozen at every temperature. Anharmonicity, the long free paths of sound waves, any electrons' heat and a film's interfaces are left out.", "known_error": "It usually reads low, and it failed its check on changes. For about 35 chalcogenide glasses and films at room temperature, it gave a median of about 0.75 of the measured value, and 0.6 to 1.15 for eight in ten. Most bulk selenides read about 0.7, as did Ge₂Sb₂Te₅, the best-measured film, while one laboratory's films and two Te-rich glasses mostly read high. It followed the changes among bulk Ge–Ga–Se glasses, but among like tellurides it did worse than assuming none. Other temperatures are unchecked, and many such glasses soften or crystallise below 600 K.", "at_300_k_w_per_m_k": 0.168, "along_x_y_and_z_at_300_k_w_per_m_k": [0.169, 0.168, 0.167], "by_temperature_w_per_m_k": {"100 K": 0.157, "150 K": 0.164, "200 K": 0.166, "250 K": 0.167, "300 K": 0.168, "400 K": 0.169, "500 K": 0.169, "600 K": 0.169}}, "run_times": ["r²SCAN+rVV10 relaxation, perturbation theory and Allen–Feldman sums in our DFT code (100 atoms): 4,320 s on 16 vCPUs (AMD EPYC)."]}